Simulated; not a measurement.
{"formula": "ScI2Cl", "space_group": "C2/m", "property": "spin–orbit splittings at the band edges", "method": {"name": "r²SCAN with spin–orbit coupling", "program": "dft", "known_error": "In our tests on 11 semiconductors with no atom heavier than tellurium, r²SCAN's split-off energies were typically 5% under the measured ones (in Carrier and Wei, arXiv:cond-mat/0403409), while its gaps are usually too narrow, and its spin splittings have had only one test against measurement (Sakano et al., arXiv:1205.3005)."}, "notes": ["The bands, and so the gap, were made self-consistent with spin–orbit coupling, with no atom moved.", "The crystal has an inversion, which with time reversal keeps every level twofold, so no band's spins are split.", "Coordinates of k are in the reciprocal axes of the conventional cell.", "The remaining notes are on the crystal's structure and ground state.", "The gap of a halide in r²SCAN+rVV10 is typically 25 to 35% too narrow, by our tests.", "With spin–orbit coupling a gap in r²SCAN+rVV10 is usually too narrow, so it needn't be nearer the real one than the gap without."], "values": {"r²SCAN_gap_without_the_coupling_eV": 2.3, "r²SCAN_gap_with_the_coupling_eV": 2.18, "valence_top_at": "zone-boundary point k = (0, 1, 0)", "conduction_bottom_at": "zone-boundary point k = (0, 1, 0)", "valence_spin_splitting_meV": 0, "valence_spin_splitting_coefficient_α_eV_Å": 0, "conduction_spin_splitting_meV": 0, "conduction_spin_splitting_coefficient_α_eV_Å": 0}, "structure": {"cell": {"a": 7.13, "b": 11.706, "c": 7.163, "beta": 108.24}, "sites": [["Sc", "4g", 0, 0.1588, 0], ["I", "8j", 0.2488, 0.1716, 0.7532], ["Cl", "4i", 0.1934, 0, 0.2057]], "relaxed_in": "r²SCAN+rVV10", "starting_structure": "a calculated one, made by putting other elements into a structure from the Materials Project or the Crystallography Open Database and relaxing it with the learned potential PET-OMat"}, "ground_state": {"method": "r²SCAN+rVV10", "program": "dft", "energy_above_hull_meV_per_atom": 21, "magnetic_order": "none"}, "notes_on_the_results": {"notes": ["Without the coupling, neither edge is a threefold level that lies clear of the other bands, so no split-off energy is given."]}, "run_times": {"this_property": ["r²SCAN single point, 2 runs (8 atoms): 7 s (32 k-points) and 12 s (160 k-points) on 4 vCPUs.", "r²SCAN single point with band energies, 2 runs (8 atoms, 32 k-points): 8 s (bands at 15 k-points) and 23 s (bands at 78 k-points) on 4 vCPUs.", "r²SCAN+SOC single point with band energies (8 atoms, 32 k-points, with a search for the band edges over many further k-points): 12 s on 16 vCPUs (AMD EPYC).", "Together these used 6.5 vCPU-minutes."]}}